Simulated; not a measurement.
{"formula": "Cd2SnO4", "space_group": "Pbam", "property": "Seebeck coefficient against doping and temperature", "of": {"carriers": "holes"}, "method": {"name": "Boltzmann equation at a constant relaxation time, on HSE06's bands with spin–orbit coupling, as our own script fitted them to its levels and r²SCAN's", "program": "The DFT code and BoltzTraP2 26.3.1", "known_error": "In our only tests with gaps over 1 eV in r²SCAN, on three oxides and TiCoSb, whose gaps reach 2.2 eV, it fell short of all 14 measured coefficients, typically by a third. Our checks add no k-points between the lines that a note describes, so a value can occasionally be off by several times what they show, above all where many bands cross near an edge, as in a supercell."}, "notes": ["Each mass is that of one parabolic band with as many holes and the same conductivity or Seebeck coefficient.", "While one sign of carrier conducts, the coefficient depends on how the relaxation time changes with energy, and not on its length. The second set of values has scattering in proportion to the density of states, which in doped crystals missed measurements by more, nearly always falling short, and sometimes had the wrong sign.", "Doping only moves the Fermi level in the static crystal's bands, which is crude at 10²¹ per cm³. Phonon drag and polarons are left out, and whether the crystal can be so doped or so heated isn't calculated.", "The remaining notes are on the crystal's structure and ground state.", "The gap of an oxide of Zn, Cd, In or tetravalent Sn in r²SCAN is often half the real one."], "caution": "Some of these results are doubtful; see the notes after them.", "structure": {"cell": {"a": 5.586, "b": 9.935, "c": 3.2}, "sites": [["Cd", "4g", 0.06, 0.3233, 0], ["Sn", "2b", 0, 0, 0.5], ["O", "4g", 0.2343, 0.0408, 0], ["O", "4h", 0.1361, 0.8082, 0.5]], "relaxed_in": "r²SCAN", "starting_structure": "a measured one from the Crystallography Open Database"}, "values": {"net_doping_per_cm3": [1e+18, 1e+19, 1e+20, 1e+21], "seebeck_coefficient_microvolt_per_K": {"300 K": [730, 532, 335, 150], "600 K": [803, 605, 407, 211], "900 K": [842, 644, 445, 248]}, "seebeck_coefficient_with_scattering_by_density_of_states_microvolt_per_K": {"300 K": [670, 472, 279, 118], "600 K": [760, 562, 364, 173], "900 K": [801, 604, 406, 209]}, "seebeck_coefficient_by_axis_microvolt_per_K": {"a": {"300 K": [743, 545, 347, 157], "600 K": [815, 616, 418, 222], "900 K": [850, 652, 453, 256]}, "b": {"300 K": [768, 570, 377, 214], "600 K": [895, 696, 498, 302], "900 K": [939, 740, 542, null]}, "c": {"300 K": [712, 514, 319, 136], "600 K": [776, 577, 379, 181], "900 K": [808, 609, 411, 212]}}, "conductivity_over_relaxation_time_1e18_per_ohm_m_s": {"300 K": [0.01, 0.1, 1.0, 9.9], "600 K": [0.0089, 0.089, 0.89, 8.5], "900 K": [0.0073, 0.073, 0.73, 7.0]}, "conductivity_over_relaxation_time_by_axis_1e18_per_ohm_m_s": {"a": {"300 K": [0.016, 0.16, 1.6, 16], "600 K": [0.015, 0.15, 1.5, 15], "900 K": [0.013, 0.13, 1.3, 13]}, "b": {"300 K": [0.00076, 0.0076, 0.076, 0.82], "600 K": [0.0011, 0.011, 0.12, 1.3], "900 K": [0.0015, 0.015, 0.15, null]}, "c": {"300 K": [0.014, 0.14, 1.4, 12], "600 K": [0.01, 0.1, 1.0, 9.2], "900 K": [0.0073, 0.073, 0.72, 6.6]}}, "fermi_level_below_the_valence_band_top_eV": {"300 K": [-0.15, -0.09, -0.03, 0.05], "600 K": [-0.36, -0.24, -0.12, 0.01], "900 K": [-0.6, -0.42, -0.24, -0.05]}, "conductivity_mass_in_electron_masses": {"300 K": [2.7, 2.7, 2.7, 2.8], "600 K": [3.2, 3.2, 3.2, 3.3], "900 K": [3.8, 3.8, 3.9, 4.0]}, "seebeck_mass_in_electron_masses": {"300 K": [6.2, 6.2, 6.3, 6.1], "600 K": [5.5, 5.5, 5.5, 5.3], "900 K": [5.0, 5.0, 4.9, 4.8]}, "highest_power_factor_over_relaxation_time_1e10_W_per_m_K2_s": {"300 K": 22, "600 K": 38, "900 K": 43}, "doping_at_that_power_factor_per_cm3": {"300 K": 9e+20, "600 K": 1e+21, "900 K": 1e+21}, "seebeck_coefficient_at_that_power_factor_microvolt_per_K": {"300 K": 159, "600 K": 211, "900 K": 248}, "gap_of_these_bands_eV": 2.05}, "ground_state": {"method": "r²SCAN", "program": "dft", "energy_above_hull_meV_per_atom": 0, "magnetic_order": "none"}, "notes_on_the_results": {"notes": ["The bands are r²SCAN's, corrected by a fit to HSE06's own levels at 42 k-points. Near the edges the fit misses a point that is left out of it by about 4 meV, on average.", "The bands have a gap of 2.05 eV, against a gap of 1.13 eV in r²SCAN with spin–orbit coupling.", "Within 0.3 eV of their top, the valence bands have maxima at the zone-boundary point k = (0, 0, 0.5) (one valley), at the zone-boundary point k = (0, 0.5, 0.5) (one valley, 0.01 eV lower), at Γ (one valley, 0.04 eV lower), at the zone-boundary point k = (0, 0.5, 0) (one valley, 0.04 eV lower) and further off at other points. Here k is in the reciprocal axes of the conventional cell. Valleys with a barrier of under 15 meV between them count as one. Where two bands cross, the interpolation can make the crossing look like a valley.", "The sums count the calculated bands' states within 1.2 eV of the band edges, with BoltzTraP2's limit on the Fermi function's argument (fd._FD_XMAX) set to 60. For the second set, our script finds the mean squared velocity at each energy in bins of 0.005 meV, on up to eight randomly shifted k-meshes.", "BoltzTraP2 interpolated the bands from 467 k-points that symmetry leaves distinct, and misses further points near the edges by about 2 meV. The crystal's lattice planes lie up to 9.9 Å apart, so each k-point near a band edge was put on a line of 12 across the zone, at right angles to those planes. As a check, the sums were repeated with lines of half as many, and with a Fourier series that is smoother from one line to the next, each time with other random shifts. That changes the given tables of Seebeck coefficients and conductivities by 5% or less, with a coefficient's size taken as at least 86 μV/K and at most 500. Any that it changes by over 5%, or doesn't give, is null, as is an axis's coefficient wherever its conductivity is. So is any mass or power factor that rests on one, or itself changes by over 10%, or whose best doping isn't settled.", "The values without an axis are for grains of all orientations side by side. It can conduct under 5% as well along b as it does at best, so the coefficient there is of little use.", "The highest power factor is sought among the dopings of 10¹⁷ to 10²¹ per cm³ that give the coefficient the carriers' own sign, and leave the Fermi level within 0.5 eV of the gap. At 600 and 900 K it is still rising at one of those limits."]}, "run_times": {"this_property": ["r²SCAN+SOC single point with band energies, 11 runs (14 atoms, 60 k-points): from 8 s (bands at 12 k-points) to 66 s (bands at 99 k-points) on 16 vCPUs, summing to 4.5 min.", "Gaussian-process model of a hybrid's correction to the bands, 3 runs: 1 to 2 s each on 4 vCPUs (Intel Xeon), summing to 5 s.", "HSE06+SOC single point with band energies, 3 runs (14 atoms, 30 k-points, light settings): from 91 s to 3.9 min (both of those: bands at 9 k-points) on 16 vCPUs, summing to 7.2 min.", "BoltzTraP2, band interpolation and Boltzmann transport, 3 runs (14 atoms, 13 bands): from 20 s to 38 s (both of those: 467 irreducible k-points) on 4 vCPUs (AMD EPYC), summing to 94 s.", "BoltzTraP2, band interpolation and search for valleys (14 atoms, 13 bands, 177 irreducible k-points): 11 s on 4 vCPUs (AMD EPYC).", "Together these used 3.2 vCPU-hours."]}}